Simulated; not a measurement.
{"formula": "C18H28N4O8", "space_group": "P-1", "property": "band gap", "method": {"name": "HSE06, without phonons or spin–orbit coupling, but for the values that name the coupling", "program": "dft"}, "notes": ["HSE06's band edges were sought on its k-mesh, at points where the ground state's bands lie at or near their edges, and where its own levels pointed to a narrower gap. So a place that symmetry doesn't fix is usually taken from those bands, and is only rough.", "Coordinates of k are in the reciprocal axes of the conventional cell."], "structure": {"cell": {"a": 5.329, "b": 7.882, "c": 12.554, "alpha": 76.95, "beta": 81.79, "gamma": 85.89}, "sites": [["C", "2i", 0.1525, 0.3231, 0.4085], ["C", "2i", 0.2048, 0.4053, 0.9039], ["C", "2i", 0.2417, 0.9022, 0.882], ["C", "2i", 0.2735, 0.7685, 0.2676], ["C", "2i", 0.3147, 0.8972, 0.7621], ["C", "2i", 0.3702, 0.198, 0.3839], ["C", "2i", 0.3869, 0.3476, 0.8176], ["C", "2i", 0.4208, 0.6863, 0.3452], ["C", "2i", 0.4307, 0.1955, 0.262], ["H", "1a", 0, 0, 0], ["H", "1g", 0, 0.5, 0.5], ["H", "2i", 0.0279, 0.4526, 0.8712], ["H", "2i", 0.0945, 0.8398, 0.2737], ["H", "2i", 0.1684, 0.2977, 0.9751], ["H", "2i", 0.1641, 0.8307, 0.7384], ["H", "2i", 0.2257, 0.4642, 0.6746], ["H", "2i", 0.2816, 0.5111, 0.9312], ["H", "2i", 0.2811, 0.1341, 0.235], ["H", "2i", 0.31, 0.0308, 0.7129], ["H", "2i", 0.3228, 0.0678, 0.4332], ["H", "2i", 0.3408, 0.7919, 0.0894], ["H", "2i", 0.3964, 0.6705, 0.4332], ["H", "2i", 0.4332, 0.3291, 0.2133], ["H", "2i", 0.4634, 0.7666, 0.5852], ["O", "2i", 0.0044, 0.6285, 0.6576], ["O", "2i", 0.0533, 0.0074, 0.9023], ["O", "2i", 0.1448, 0.3745, 0.4994], ["O", "2i", 0.3557, 0.8062, 0.9539], ["N", "2i", 0.3699, 0.3844, 0.7096], ["N", "2i", 0.3976, 0.7469, 0.1674]], "relaxed_in": "r²SCAN+rVV10", "starting_structure": "a measured one from the Crystallography Open Database"}, "values": {"band_gap_eV": 6.06, "gap_type": "indirect", "valence_top_at": "zone-boundary point k = (0.5, 0.5, 0.5)", "conduction_bottom_at": "near k = (0.18, 0.29, 0.17)", "least_direct_gap_eV": 6.12, "least_direct_gap_at": "near k = (0.32, 0.4, 0.24)", "band_gap_with_spin_orbit_eV": 6.06}, "ground_state": {"method": "r²SCAN+rVV10", "program": "dft", "energy_above_hull_meV_per_atom": 124, "band_gap_eV": 5.06, "magnetic_order": "none"}, "notes_on_the_results": {"notes": ["Spin–orbit coupling doesn't change the gap in r²SCAN on this structure, and so is taken not to change HSE06's.", "The remaining notes are on the crystal's structure and ground state.", "Its volume ends 8% smaller than in the measured structure from which it began. The calculation leaves out thermal and zero-point expansion."], "on_the_method": {"known_error": "In our tests on 19 crystals other than halides to which it gave over 6 eV, HSE06 missed the measured gap, mostly an edge of absorption, by 0.65 eV on average, and was usually too narrow."}}, "run_times": {"this_property": ["HSE06 single point with band energies (58 atoms, 12 k-points, bands at 7 k-points): 47 s on 16 vCPUs (AMD EPYC).", "r²SCAN single point, 2 runs (58 atoms): 7 s (24 k-points) and 16 s (84 k-points) on 16 vCPUs (AMD EPYC).", "r²SCAN single point with band energies, 3 runs (58 atoms, 24 k-points): from 14 s (bands at 52 k-points) to 33 s (bands at 111 k-points) on 16 vCPUs (AMD EPYC), summing to 61 s.", "r²SCAN+SOC single point with band energies (58 atoms, 24 k-points, with a search for the band edges over many further k-points): 35 s on 16 vCPUs (AMD EPYC).", "Together these used 44 vCPU-minutes.", "Of these, the runs added for a study of the band edges with spin–orbit coupling (methods run: r²SCAN, r²SCAN+SOC) used 32 vCPU-minutes.", "A calculation may also rest on runs that weren't added for it."]}}